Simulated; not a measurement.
{"formula": "K3BSe3", "space_group": "C2/c", "property": "Bader charges", "method": {"name": "r²SCAN+rVV10, with Bader's analysis of the density", "program": "our DFT code", "known_error": "In our tests on over 100 crystals, our DFT code's and VASP's mean charges of an element differed by 0.01 e in the median, and by about 0.3 e at most, in perchlorates, where our DFT code's match a calculation with all the electrons."}, "notes": ["A Bader charge is not an oxidation state: in a salt it's usually smaller, and in an alloy it also counts how the atoms share the space.", "Our own script averages the atoms' charges, and gives any maximum of the density on a bond between two like atoms of a non-metal or metalloid to those atoms.", "The remaining notes are on the crystal's structure and ground state.", "The gap in r²SCAN+rVV10 is typically 20 to 30% too narrow, by our tests."], "structure": {"cell": {"a": 13.111, "b": 7.369, "c": 9.595, "beta": 115.82}, "sites": [["K", "4c", 0.25, 0.25, 0], ["K", "8f", 0.0991, 0.21, 0.5014], ["B", "4e", 0, 0.5779, 0.25], ["Se", "4e", 0, 0.8491, 0.25], ["Se", "8f", 0.1273, 0.4454, 0.2381]], "relaxed_in": "r²SCAN+rVV10", "starting_structure": "a calculated one from the Open Quantum Materials Database"}, "values": {"mean_charges_e": {"K": 0.8, "B": 0.79, "Se": -1.07}, "mean_basin_volumes_Å3": {"K": 22.7, "B": 9.0, "Se": 43.9}}, "ground_state": {"method": "r²SCAN+rVV10", "program": "our DFT code", "energy_above_hull_meV_per_atom": 12, "magnetic_order": "none"}, "notes_on_the_results": {"notes": ["The remaining notes are on the crystal's structure and ground state.", "The crystal lies 12 meV per atom above another structure of this formula, one built by analogy with a form of K₃BS₃, in space group P2_1/c."]}, "run_times": {"this_property": ["Our DFT code, r²SCAN+rVV10 single point with Bader charges (14 atoms, 100 k-points): 19 s on 16 vCPUs (Intel Xeon)."]}}